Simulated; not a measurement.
{"formula": "P4S6", "space_group": "P2_1/m", "property": "band gap under pressure", "method": {"name": "r²SCAN+rVV10, from cells of slightly less and more volume with the shape and atoms relaxed, at 0 K", "program": "dft", "known_error": "In our tests of r²SCAN on nine mostly stiff crystals without moments, the gap's dE/d ln V was on average 1.0 eV from the measured one and its dE/dP 7 meV per GPa, though a soft crystal's error per GPa can be many times that."}, "notes": ["Its molecules, chains or layers are only weakly bound to one another, so the modulus, and any slope per GPa, is rough.", "The remaining notes are on the crystal's structure and ground state.", "In a crystal of molecules, the gap in r²SCAN+rVV10 was typically 35 to 45% narrower than by G₀W₀ in our tests."], "structure": {"cell": {"a": 6.621, "b": 10.584, "c": 6.728, "beta": 90.53}, "sites": [["P", "2e", 0.1826, 0.25, 0.391], ["P", "2e", 0.7089, 0.25, 0.5216], ["P", "4f", 0.2516, 0.6112, 0.7321], ["S", "2e", 0.6465, 0.25, 0.0602], ["S", "2e", 0.9908, 0.25, 0.6498], ["S", "4f", 0.0653, 0.0893, 0.2408], ["S", "4f", 0.3958, 0.0469, 0.7488]], "relaxed_in": "r²SCAN+rVV10", "starting_structure": "a calculated one from the Materials Project"}, "values": {"gap_slope_with_pressure_meV_per_GPa": -195, "gap_slope_with_log_volume_eV": 2.38, "least_direct_gap_slope_with_log_volume_eV": 2.42, "hydrostatic_bulk_modulus_GPa": 12.2}, "ground_state": {"method": "r²SCAN+rVV10", "program": "dft", "energy_above_hull_meV_per_atom": 15, "band_gap_eV": 2.24, "magnetic_order": "none"}, "notes_on_the_results": {"notes": ["With 2% less and more volume (steps of 0.02 in ln V), and the shape and atoms relaxed, the pressure changes by +0.27 and −0.22 GPa, which is a bulk modulus of 12.2 GPa. Each 1% of volume changes a by 0.31%, b by 0.26% and c by 0.44%, and the angles too.", "The r²SCAN+rVV10 gap changes by −48 meV when squeezed and by +47 meV when stretched, so dE/d ln V is 2.38 eV and dE/dP is −195.0 meV per GPa.", "The least direct gap changes by −49 meV when squeezed and by +48 meV when stretched, so its dE/d ln V is 2.42 eV and its dE/dP is −198.3 meV per GPa.", "The remaining notes are on the crystal's structure and ground state.", "Another structure of this formula, one from the Materials Project in space group P2_1/c, made of separate P₄S₆ molecules whose atoms are bonded differently, lies 5 meV per atom below the crystal."]}, "run_times": {"this_property": ["r²SCAN+rVV10 relaxation in a fixed cell, 9 runs (20 atoms, 90 k-points): from 11 s (1 step) to 46 s (7 steps) on 16 vCPUs, summing to 3.4 min.", "r²SCAN+rVV10 single point with band energies, 3 runs (20 atoms, 24 k-points): from 7 s (bands at 43 k-points) to 18 s (bands at 38 k-points) on 16 vCPUs, summing to 35 s.", "Together these used 64 vCPU-minutes."]}}